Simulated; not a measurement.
{"material": "amorphous ZrO₂ on 3C-SiC", "family": "amorphous insulators on silicon, germanium and other cubic channels", "design": {"channel": "3C-SiC", "host": "Zr", "guest": "Zr", "share": 0.1, "nitrogen": 0}, "what": "one periodic stack of amorphous ZrO₂ and 3C-SiC(001), with two interfaces", "formula": "Zr26C60O72Si70", "method": "A stack is periodic, with two abrupt interfaces on 3C-SiC(001), and has no native oxide, interlayer, hydrogen or fixed charge. Both of the channel's faces end in Si. The insulator has just enough extra anions to take the electrons of the faces' cut bonds. The insulator was melted and quenched between the faces by the learned potential PET-MAD, with every mass set to 25 u, under restraints that keep the channel whole, its back bonds free of anions, the anions apart and the film unpolarised. Then r²SCAN relaxed it for up to about eight steps at one k-point, with the channel's inner planes held, and lined up the two sides by the potentials at their atoms. The insulator's edges are medians over 6 cells of the glass alone, which PET-MAD quenched and r²SCAN relaxed. They are from PBE0 with 1/ε∞ of exact exchange, in one snapshot of PET-MAD's zero-point and 300 K vibrations. The channel's edges are HSE06's at r²SCAN's lattice, with the valence edge raised as spin–orbit coupling raises r²SCAN's. The code is our DFT code, but for the channel's lattice and spin–orbit shift and the glass's ε∞, which are VASP's.", "check_against_measurements": {"summary": "This method failed its check, against internal photoemission from one group on 12 channels and photoemission from seven groups on silicon. Between channels, a change in the insulator's conduction edge over the channel's valence edge was 0.68 eV off (root mean square), where 0.5 was allowed and predicting no change gives 0.70. A change of insulator was 0.69 eV off for electrons, against 0.64, and 0.87 for holes, against 0.92. Without silica, both were about twice as far off as predicting no change. Against internal photoemission, the conduction edges of insulators other than silica lay 0.5 eV too low on silicon, on average, and 0.5 eV too high on germanium. Barriers for holes were 0.7 eV too high on average, and Al₂O₃'s and HfO₂'s on silicon 0.9 to 2.3 eV too high. Nine of the alloy channels weren't compared, SiGe among them. The channel's gap, which the barrier for electrons subtracts, is unchecked, as are the density, the permittivity and the bonds.", "properties": {}}, "caveats": ["The potential feels no long-range field, and it sets where the ions near the interface end up, and so the interface's dipole. Melting eight pairs again in r²SCAN moved their mean barriers by up to 0.7 eV, and the standard errors leave that out.", "A stack has a gap if r²SCAN gives it over 0.3 eV at its one k-point. The others are averaged in, and the mean is unsound if they are the majority.", "By our own rule, a cell is partly crystallised if its cations' strongest Bragg peak is over half a perfect crystal's. Glassy ones have 0.15 to 0.4 of it, and some lie between.", "The hybrid's gaps of these glasses can miss those of real films by about 2 eV either way. Silica's is 9.9 eV against a measured 8.9 (Afanas'ev and Stesmans, 2000)."], "this_stack": {"electron_barrier_ev": 1.552, "hole_barrier_ev": 1.674, "r2scan_gap_at_one_k_point_ev": 2.402}, "mean_of_all_stacks": {"electron_barrier_ev": 1.965, "hole_barrier_ev": 1.262, "percent_with_a_gap": 100.0}, "partly_crystallised": false, "strongest_bragg_peak_of_the_cations": 0.434, "mean_atom_of_the_channel_faces": {"bonds_to_insulator_anions": 2.1, "bonds_to_insulator_cations": 0.0, "bonds_along_the_face": 0.0, "share_with_under_four_bonds": 0.0}, "largest_force_left_ev_angstrom": 0.112, "quench_ps": 14.1, "structure_from_learned_potential": {"lattice_angstrom": [[8.708, 4.354, 0.0], [-4.354, 8.708, 0.0], [0.0, 0.0, 28.674]], "sites_fractional": [["Si", 0.0104, 0.9985, 0.4472], ["Si", 0.2978, 0.1278, 0.4598], ["Si", 0.1739, 0.3862, 0.4692], ["Si", 0.5276, 0.5145, 0.4597], ["Si", 0.3741, 0.8118, 0.4582], ["Si", 0.7281, 0.8913, 0.4609], ["Si", 0.6007, 0.1952, 0.4554], ["Si", 0.885, 0.2934, 0.4516], ["Si", 0.8177, 0.6023, 0.4503], ["Si", 0.0973, 0.6923, 0.4533], ["C", 0.2451, 0.2582, 0.4171], ["C", 0.3442, 0.9595, 0.4191], ["C", 0.4525, 0.658, 0.4223], ["C", 0.549, 0.3539, 0.4205], ["C", 0.6532, 0.0401, 0.4213], ["C", 0.7557, 0.7517, 0.4168], ["C", 0.8525, 0.4479, 0.4153], ["C", 0.9483, 0.1488, 0.4146], ["C", 0.0529, 0.8447, 0.4146], ["C", 0.1484, 0.5425, 0.4192], ["Si", 0.1022, 0.2029, 0.3788], ["Si", 0.2035, 0.902, 0.3788], ["Si", 0.3001, 0.5968, 0.382], ["Si", 0.3966, 0.304, 0.381], ["Si", 0.4983, 0.9981, 0.3817], ["Si", 0.5994, 0.7038, 0.3805], ["Si", 0.6979, 0.4004, 0.3792], ["Si", 0.7975, 0.0962, 0.3791], ["Si", 0.9019, 0.8002, 0.3777], ["Si", 0.0045, 0.4979, 0.3789], ["C", 0.15, 0.05, 0.3417], ["C", 0.45, 0.15, 0.3417], ["C", 0.35, 0.45, 0.3417], ["C", 0.65, 0.55, 0.3417], ["C", 0.55, 0.85, 0.3417], ["C", 0.85, 0.95, 0.3417], ["C", 0.75, 0.25, 0.3417], ["C", 0.05, 0.35, 0.3417], ["C", 0.95, 0.65, 0.3417], ["C", 0.25, 0.75, 0.3417], ["Si", 0.0, 0.0, 0.3037], ["Si", 0.3, 0.1, 0.3037], ["Si", 0.2, 0.4, 0.3037], ["Si", 0.5, 0.5, 0.3037], ["Si", 0.4, 0.8, 0.3037], ["Si", 0.7, 0.9, 0.3037], ["Si", 0.6, 0.2, 0.3037], ["Si", 0.9, 0.3, 0.3037], ["Si", 0.8, 0.6, 0.3037], ["Si", 0.1, 0.7, 0.3037], ["C", 0.25, 0.25, 0.2657], ["C", 0.35, 0.95, 0.2657], ["C", 0.45, 0.65, 0.2657], ["C", 0.55, 0.35, 0.2657], ["C", 0.65, 0.05, 0.2657], ["C", 0.75, 0.75, 0.2657], ["C", 0.85, 0.45, 0.2657], ["C", 0.95, 0.15, 0.2657], ["C", 0.05, 0.85, 0.2657], ["C", 0.15, 0.55, 0.2657], ["Si", 0.1, 0.2, 0.2278], ["Si", 0.2, 0.9, 0.2278], ["Si", 0.3, 0.6, 0.2278], ["Si", 0.4, 0.3, 0.2278], ["Si", 0.5, 1.0, 0.2278], ["Si", 0.6, 0.7, 0.2278], ["Si", 0.7, 0.4, 0.2278], ["Si", 0.8, 0.1, 0.2278], ["Si", 0.9, 0.8, 0.2278], ["Si", 1.0, 0.5, 0.2278], ["C", 0.15, 0.05, 0.1898], ["C", 0.45, 0.15, 0.1898], ["C", 0.35, 0.45, 0.1898], ["C", 0.65, 0.55, 0.1898], ["C", 0.55, 0.85, 0.1898], ["C", 0.85, 0.95, 0.1898], ["C", 0.75, 0.25, 0.1898], ["C", 0.05, 0.35, 0.1898], ["C", 0.95, 0.65, 0.1898], ["C", 0.25, 0.75, 0.1898], ["Si", 0.0, 0.0, 0.1518], ["Si", 0.3, 0.1, 0.1518], ["Si", 0.2, 0.4, 0.1518], ["Si", 0.5, 0.5, 0.1518], ["Si", 0.4, 0.8, 0.1518], ["Si", 0.7, 0.9, 0.1518], ["Si", 0.6, 0.2, 0.1518], ["Si", 0.9, 0.3, 0.1518], ["Si", 0.8, 0.6, 0.1518], ["Si", 0.1, 0.7, 0.1518], ["C", 0.25, 0.25, 0.1139], ["C", 0.35, 0.95, 0.1139], ["C", 0.45, 0.65, 0.1139], ["C", 0.55, 0.35, 0.1139], ["C", 0.65, 0.05, 0.1139], ["C", 0.75, 0.75, 0.1139], ["C", 0.85, 0.45, 0.1139], ["C", 0.95, 0.15, 0.1139], ["C", 0.05, 0.85, 0.1139], ["C", 0.15, 0.55, 0.1139], ["Si", 0.0991, 0.2008, 0.0726], ["Si", 0.1972, 0.9038, 0.076], ["Si", 0.2996, 0.6018, 0.0785], ["Si", 0.3992, 0.2994, 0.073], ["Si", 0.4989, 0.0027, 0.0749], ["Si", 0.5998, 0.698, 0.0789], ["Si", 0.6997, 0.3973, 0.0743], ["Si", 0.8027, 0.1015, 0.0739], ["Si", 0.9004, 0.8011, 0.0782], ["Si", 0.9997, 0.5002, 0.0769], ["C", 0.1423, 0.0476, 0.0325], ["C", 0.4473, 0.1508, 0.0291], ["C", 0.3498, 0.4583, 0.0395], ["C", 0.6475, 0.5527, 0.0401], ["C", 0.549, 0.8446, 0.0422], ["C", 0.8513, 0.9453, 0.039], ["C", 0.7554, 0.25, 0.0303], ["C", 0.0515, 0.3575, 0.0353], ["C", 0.948, 0.6527, 0.0415], ["C", 0.2495, 0.7508, 0.0417], ["Si", 0.9895, 0.9744, 0.9938], ["Si", 0.295, 0.0685, 0.9916], ["Si", 0.1998, 0.4321, 0.0007], ["Si", 0.495, 0.5181, 0.0027], ["Si", 0.4012, 0.7934, 0.0058], ["Si", 0.7, 0.8833, 0.0069], ["Si", 0.6123, 0.1801, 0.9904], ["Si", 0.9043, 0.3333, 0.9927], ["Si", 0.7966, 0.6096, 0.0051], ["Si", 0.0982, 0.704, 0.0062], ["O", 0.2483, 0.2569, 0.5025], ["O", 0.8799, 0.9575, 0.4812], ["O", 0.91, 0.0241, 0.9463], ["O", 0.1389, 0.6211, 0.7445], ["O", 0.3273, 0.3893, 0.7811], ["O", 0.8286, 0.031, 0.8367], ["Zr", 0.1723, 0.5751, 0.6777], ["Zr", 0.4931, 0.7923, 0.854], ["O", 0.4512, 0.2244, 0.6787], ["O", 0.2849, 0.0863, 0.5692], ["Zr", 0.1478, 0.2638, 0.9069], ["O", 0.2931, 0.7215, 0.8191], ["O", 0.0919, 0.4634, 0.8612], ["O", 0.7295, 0.4628, 0.8758], ["O", 0.0545, 0.9372, 0.5708], ["O", 0.7053, 0.9466, 0.6143], ["O", 0.2304, 0.7501, 0.4833], ["Zr", 0.7477, 0.0366, 0.9023], ["O", 0.1415, 0.1616, 0.8415], ["O", 0.4606, 0.1454, 0.4831], ["O", 0.5159, 0.1895, 0.5913], ["O", 0.2808, 0.8369, 0.7011], ["Zr", 0.7975, 0.8368, 0.7802], ["Zr", 0.8549, 0.6527, 0.6569], ["O", 0.8072, 0.7978, 0.7102], ["Zr", 0.4325, 0.3906, 0.7211], ["O", 0.0134, 0.3236, 0.4863], ["O", 0.4856, 0.143, 0.7628], ["Zr", 0.7717, 0.004, 0.6781], ["Zr", 0.4702, 0.7456, 0.6531], ["O", 0.9516, 0.6536, 0.4808], ["Zr", 0.1897, 0.8104, 0.7654], ["O", 0.644, 0.8691, 0.8936], ["O", 0.6672, 0.0547, 0.5372], ["O", 0.0086, 0.9029, 0.7799], ["O", 0.2287, 0.1085, 0.9415], ["O", 0.8695, 0.2986, 0.8062], ["O", 0.8646, 0.6567, 0.8055], ["O", 0.535, 0.4069, 0.9641], ["O", 0.2576, 0.3586, 0.9555], ["Zr", 0.6692, 0.6216, 0.5609], ["O", 0.2556, 0.6945, 0.6191], ["O", 0.7979, 0.2116, 0.6525], ["Zr", 0.5497, 0.3812, 0.8937], ["O", 0.6013, 0.8072, 0.798], ["Zr", 0.1578, 0.9066, 0.6327], ["Zr", 0.0978, 0.1516, 0.5457], ["O", 0.1433, 0.0428, 0.4795], ["O", 0.8438, 0.7146, 0.586], ["O", 0.556, 0.9149, 0.6943], ["O", 0.4635, 0.5158, 0.5114], ["O", 0.1121, 0.2707, 0.602], ["O", 0.4472, 0.6595, 0.9751], ["O", 0.398, 0.5792, 0.6936], ["O", 0.3914, 0.9263, 0.6249], ["Zr", 0.3614, 0.143, 0.8221], ["O", 0.0566, 0.8318, 0.9736], ["O", 0.222, 0.3695, 0.6803], ["O", 0.1844, 0.5018, 0.5118], ["O", 0.8408, 0.4802, 0.9732], ["O", 0.9704, 0.28, 0.9435], ["O", 0.3622, 0.922, 0.9733], ["O", 0.0376, 0.7495, 0.6595], ["O", 0.7485, 0.7483, 0.9765], ["Zr", 0.0242, 0.2394, 0.6687], ["O", 0.4577, 0.5702, 0.8687], ["O", 0.2598, 0.0208, 0.7683], ["O", 0.4462, 0.8724, 0.504], ["Zr", 0.3883, 0.0334, 0.7076], ["O", 0.6497, 0.0134, 0.9761], ["O", 0.687, 0.5533, 0.4824], ["Zr", 0.7181, 0.23, 0.585], ["O", 0.8945, 0.1399, 0.5602], ["O", 0.356, 0.4405, 0.5979], ["Zr", 0.3149, 0.5875, 0.5564], ["Zr", 0.2822, 0.5104, 0.8337], ["O", 0.0327, 0.2126, 0.7361], ["O", 0.217, 0.0964, 0.6648], ["O", 0.7767, 0.0595, 0.749], ["Zr", 0.8363, 0.9263, 0.5593], ["O", 0.3988, 0.9744, 0.8545], ["O", 0.9702, 0.4816, 0.6666], ["O", 0.6225, 0.3857, 0.7482], ["O", 0.65, 0.6344, 0.6423], ["Zr", 0.8917, 0.4818, 0.8376], ["Zr", 0.678, 0.2203, 0.7829], ["Zr", 0.4797, 0.9927, 0.5614], ["O", 0.744, 0.254, 0.4808], ["Zr", 0.9982, 0.1129, 0.7936], ["O", 0.7201, 0.4287, 0.573], ["Zr", 0.327, 0.2483, 0.6196], ["O", 0.7079, 0.8068, 0.5115], ["O", 0.5762, 0.22, 0.8442], ["O", 0.1418, 0.5728, 0.9755], ["O", 0.4917, 0.7156, 0.5782], ["O", 0.9731, 0.0167, 0.661], ["O", 0.3423, 0.3212, 0.8702], ["O", 0.6397, 0.2088, 0.9326]]}, "structure_after_r2scan": {"lattice_angstrom": [[8.708, 4.354, 0.0], [-4.354, 8.708, 0.0], [0.0, 0.0, 28.674]], "sites_fractional": [["Si", 0.0097, 0.9975, 0.4473], ["Si", 0.2997, 0.1258, 0.46], ["Si", 0.1746, 0.3821, 0.4695], ["Si", 0.529, 0.514, 0.4597], ["Si", 0.3752, 0.8106, 0.4586], ["Si", 0.7275, 0.8895, 0.4606], ["Si", 0.6021, 0.1949, 0.4549], ["Si", 0.8867, 0.2931, 0.4517], ["Si", 0.8197, 0.6014, 0.4499], ["Si", 0.0981, 0.6926, 0.4526], ["C", 0.2455, 0.2582, 0.4178], ["C", 0.3446, 0.9582, 0.4194], ["C", 0.4534, 0.6567, 0.4227], ["C", 0.5501, 0.3543, 0.4206], ["C", 0.654, 0.0392, 0.4211], ["C", 0.7563, 0.7506, 0.4166], ["C", 0.8536, 0.4468, 0.4152], ["C", 0.9489, 0.1483, 0.4149], ["C", 0.0528, 0.8449, 0.4145], ["C", 0.1491, 0.5415, 0.4193], ["Si", 0.1025, 0.2029, 0.379], ["Si", 0.2036, 0.9017, 0.3789], ["Si", 0.3001, 0.5966, 0.3822], ["Si", 0.397, 0.3036, 0.3812], ["Si", 0.4983, 0.9977, 0.3817], ["Si", 0.5999, 0.703, 0.3806], ["Si", 0.6988, 0.4007, 0.3793], ["Si", 0.7983, 0.0959, 0.3792], ["Si", 0.9022, 0.8002, 0.3776], ["Si", 0.0052, 0.4978, 0.3791], ["C", 0.15, 0.05, 0.3417], ["C", 0.45, 0.15, 0.3417], ["C", 0.35, 0.45, 0.3417], ["C", 0.65, 0.55, 0.3417], ["C", 0.55, 0.85, 0.3417], ["C", 0.85, 0.95, 0.3417], ["C", 0.75, 0.25, 0.3417], ["C", 0.05, 0.35, 0.3417], ["C", 0.95, 0.65, 0.3417], ["C", 0.25, 0.75, 0.3417], ["Si", 0.0, 0.0, 0.3037], ["Si", 0.3, 0.1, 0.3037], ["Si", 0.2, 0.4, 0.3037], ["Si", 0.5, 0.5, 0.3037], ["Si", 0.4, 0.8, 0.3037], ["Si", 0.7, 0.9, 0.3037], ["Si", 0.6, 0.2, 0.3037], ["Si", 0.9, 0.3, 0.3037], ["Si", 0.8, 0.6, 0.3037], ["Si", 0.1, 0.7, 0.3037], ["C", 0.25, 0.25, 0.2657], ["C", 0.35, 0.95, 0.2657], ["C", 0.45, 0.65, 0.2657], ["C", 0.55, 0.35, 0.2657], ["C", 0.65, 0.05, 0.2657], ["C", 0.75, 0.75, 0.2657], ["C", 0.85, 0.45, 0.2657], ["C", 0.95, 0.15, 0.2657], ["C", 0.05, 0.85, 0.2657], ["C", 0.15, 0.55, 0.2657], ["Si", 0.1, 0.2, 0.2278], ["Si", 0.2, 0.9, 0.2278], ["Si", 0.3, 0.6, 0.2278], ["Si", 0.4, 0.3, 0.2278], ["Si", 0.5, 1.0, 0.2278], ["Si", 0.6, 0.7, 0.2278], ["Si", 0.7, 0.4, 0.2278], ["Si", 0.8, 0.1, 0.2278], ["Si", 0.9, 0.8, 0.2278], ["Si", 1.0, 0.5, 0.2278], ["C", 0.15, 0.05, 0.1898], ["C", 0.45, 0.15, 0.1898], ["C", 0.35, 0.45, 0.1898], ["C", 0.65, 0.55, 0.1898], ["C", 0.55, 0.85, 0.1898], ["C", 0.85, 0.95, 0.1898], ["C", 0.75, 0.25, 0.1898], ["C", 0.05, 0.35, 0.1898], ["C", 0.95, 0.65, 0.1898], ["C", 0.25, 0.75, 0.1898], ["Si", 0.0, 0.0, 0.1518], ["Si", 0.3, 0.1, 0.1518], ["Si", 0.2, 0.4, 0.1518], ["Si", 0.5, 0.5, 0.1518], ["Si", 0.4, 0.8, 0.1518], ["Si", 0.7, 0.9, 0.1518], ["Si", 0.6, 0.2, 0.1518], ["Si", 0.9, 0.3, 0.1518], ["Si", 0.8, 0.6, 0.1518], ["Si", 0.1, 0.7, 0.1518], ["C", 0.25, 0.25, 0.1139], ["C", 0.35, 0.95, 0.1139], ["C", 0.45, 0.65, 0.1139], ["C", 0.55, 0.35, 0.1139], ["C", 0.65, 0.05, 0.1139], ["C", 0.75, 0.75, 0.1139], ["C", 0.85, 0.45, 0.1139], ["C", 0.95, 0.15, 0.1139], ["C", 0.05, 0.85, 0.1139], ["C", 0.15, 0.55, 0.1139], ["Si", 0.0992, 0.2007, 0.0727], ["Si", 0.197, 0.9035, 0.0759], ["Si", 0.2997, 0.6014, 0.0782], ["Si", 0.3993, 0.2997, 0.073], ["Si", 0.4989, 0.0022, 0.075], ["Si", 0.5997, 0.6977, 0.0789], ["Si", 0.6996, 0.3972, 0.0742], ["Si", 0.8027, 0.1008, 0.074], ["Si", 0.9006, 0.8006, 0.0781], ["Si", 0.9998, 0.5, 0.0767], ["C", 0.1419, 0.0478, 0.0327], ["C", 0.4469, 0.1507, 0.0294], ["C", 0.3499, 0.4579, 0.0391], ["C", 0.6472, 0.5525, 0.04], ["C", 0.549, 0.8443, 0.0424], ["C", 0.8513, 0.9447, 0.0391], ["C", 0.7551, 0.249, 0.0306], ["C", 0.0516, 0.3566, 0.0354], ["C", 0.9482, 0.6522, 0.0416], ["C", 0.2493, 0.7506, 0.0418], ["Si", 0.9895, 0.9736, 0.994], ["Si", 0.2947, 0.0683, 0.9921], ["Si", 0.1995, 0.4307, 0.0006], ["Si", 0.495, 0.5189, 0.0023], ["Si", 0.4011, 0.7937, 0.0063], ["Si", 0.7002, 0.8819, 0.0072], ["Si", 0.6116, 0.1779, 0.9917], ["Si", 0.9038, 0.3317, 0.9931], ["Si", 0.7969, 0.6085, 0.0053], ["Si", 0.0986, 0.7031, 0.0063], ["O", 0.2474, 0.25, 0.5035], ["O", 0.8797, 0.9546, 0.4813], ["O", 0.9102, 0.0232, 0.9464], ["O", 0.1419, 0.6097, 0.747], ["O", 0.3299, 0.3762, 0.781], ["O", 0.8268, 0.0635, 0.8393], ["Zr", 0.1762, 0.5666, 0.6801], ["Zr", 0.4963, 0.7835, 0.8546], ["O", 0.4526, 0.2113, 0.6802], ["O", 0.2903, 0.073, 0.57], ["Zr", 0.1456, 0.2602, 0.9073], ["O", 0.2941, 0.7139, 0.8195], ["O", 0.0917, 0.4534, 0.8598], ["O", 0.7282, 0.4472, 0.8726], ["O", 0.057, 0.9261, 0.5716], ["O", 0.7039, 0.9337, 0.6141], ["O", 0.2311, 0.7477, 0.4831], ["Zr", 0.7453, 0.0402, 0.9036], ["O", 0.1414, 0.1545, 0.842], ["O", 0.4623, 0.1468, 0.482], ["O", 0.5209, 0.1759, 0.5937], ["O", 0.2756, 0.8254, 0.7031], ["Zr", 0.7945, 0.8137, 0.7737], ["Zr", 0.8573, 0.6355, 0.6531], ["O", 0.8084, 0.7806, 0.7056], ["Zr", 0.4399, 0.378, 0.7223], ["O", 0.0135, 0.3247, 0.4868], ["O", 0.4873, 0.1257, 0.7642], ["Zr", 0.7731, 0.9975, 0.6769], ["Zr", 0.4742, 0.7353, 0.6552], ["O", 0.9538, 0.652, 0.4804], ["Zr", 0.1854, 0.803, 0.7679], ["O", 0.6491, 0.869, 0.8916], ["O", 0.6684, 0.0486, 0.5381], ["O", 0.9995, 0.8904, 0.7842], ["O", 0.2288, 0.107, 0.9418], ["O", 0.8745, 0.2957, 0.8002], ["O", 0.8638, 0.638, 0.7999], ["O", 0.5346, 0.4115, 0.9627], ["O", 0.2551, 0.357, 0.955], ["Zr", 0.6658, 0.6143, 0.5591], ["O", 0.2611, 0.683, 0.621], ["O", 0.7993, 0.201, 0.6512], ["Zr", 0.5467, 0.3756, 0.8935], ["O", 0.6039, 0.7924, 0.7982], ["Zr", 0.1569, 0.896, 0.634], ["Zr", 0.1035, 0.1401, 0.5464], ["O", 0.1434, 0.0386, 0.4795], ["O", 0.8438, 0.7037, 0.584], ["O", 0.5563, 0.8988, 0.697], ["O", 0.4709, 0.5203, 0.5128], ["O", 0.1178, 0.2613, 0.6019], ["O", 0.4471, 0.6611, 0.9754], ["O", 0.4021, 0.568, 0.6955], ["O", 0.3915, 0.9191, 0.6293], ["Zr", 0.3602, 0.1336, 0.8229], ["O", 0.0565, 0.831, 0.9739], ["O", 0.2242, 0.3602, 0.6803], ["O", 0.1922, 0.4956, 0.5126], ["O", 0.8406, 0.4786, 0.9737], ["O", 0.968, 0.277, 0.9437], ["O", 0.3628, 0.9226, 0.9741], ["O", 0.0398, 0.7324, 0.6591], ["O", 0.7488, 0.7472, 0.9768], ["Zr", 0.0289, 0.2356, 0.6688], ["O", 0.4574, 0.5629, 0.8677], ["O", 0.2539, 0.0114, 0.7693], ["O", 0.4474, 0.8709, 0.5045], ["Zr", 0.3872, 0.0201, 0.7085], ["O", 0.6497, 0.0121, 0.9764], ["O", 0.6894, 0.5513, 0.482], ["Zr", 0.7204, 0.2226, 0.5835], ["O", 0.8988, 0.1298, 0.5608], ["O", 0.3639, 0.4298, 0.5977], ["Zr", 0.3171, 0.5805, 0.5578], ["Zr", 0.2809, 0.5023, 0.8323], ["O", 0.033, 0.1958, 0.7348], ["O", 0.2171, 0.087, 0.6653], ["O", 0.7756, 0.0386, 0.7495], ["Zr", 0.8379, 0.9179, 0.5587], ["O", 0.398, 0.964, 0.8543], ["O", 0.9746, 0.4659, 0.6663], ["O", 0.6239, 0.3669, 0.7515], ["O", 0.6504, 0.6228, 0.6415], ["Zr", 0.892, 0.4696, 0.8349], ["Zr", 0.6814, 0.1991, 0.7867], ["Zr", 0.4852, 0.9764, 0.5647], ["O", 0.7454, 0.2516, 0.481], ["Zr", 0.9995, 0.104, 0.7943], ["O", 0.7186, 0.4227, 0.573], ["Zr", 0.3315, 0.2379, 0.6201], ["O", 0.7072, 0.8042, 0.5113], ["O", 0.5713, 0.2061, 0.8463], ["O", 0.1419, 0.572, 0.9757], ["O", 0.4937, 0.719, 0.5791], ["O", 0.9731, 0.0024, 0.661], ["O", 0.3408, 0.3161, 0.87], ["O", 0.635, 0.2081, 0.9343]]}, "definitions": "The barrier for holes is the channel's valence edge less the insulator's, and that for electrons is the insulator's conduction edge less the channel's. By our own rule, the glass's valence edge passes over one filled level for every 20 anions, which in oxides usually puts it 0.2 to 0.7 eV under the highest, and with nitrogen can put it further. Its conduction edge passes over up to as many empty levels that are spread over fewer than ten atoms.", "run_times": ["r²SCAN and HSE06 on the channel's crystal in our DFT code (8 atoms): 9 s on 16 vCPUs (AMD EPYC).", "melt, quench and vibrations of the glass with PET-MAD, 6 runs (99 atoms): 888 to 1,535 s each on 4 vCPUs (AMD EPYC, Intel Xeon).", "r²SCAN relaxation of the glass in our DFT code, 6 runs (99 atoms): 70 to 394 s each on 16 vCPUs (AMD EPYC, Intel Xeon).", "levels of the glass in our DFT code, once with HSE06 and twice with dielectric-dependent PBE0, 6 runs (99 atoms): 195 to 486 s each on 16 vCPUs (AMD EPYC, Intel Xeon).", "melt and quench of the insulator on the channel with PET-MAD, 10 runs (228 atoms): 1,107 to 1,893 s each on 16 vCPUs (AMD EPYC).", "r²SCAN relaxation of the stack in our DFT code, 10 runs (228 atoms): 96 to 361 s each on 16 vCPUs (AMD EPYC, Intel Xeon)."]}